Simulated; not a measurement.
{"formula": "Bi3Te2Cl10", "space_group": "P-1", "property": "spin–orbit splittings at the band edges", "method": {"name": "r²SCAN with spin–orbit coupling", "program": "dft", "known_error": "In our tests on 11 semiconductors with no atom heavier than tellurium, r²SCAN's split-off energies were typically 5% under the measured ones (in Carrier and Wei, arXiv:cond-mat/0403409), while its gaps are usually too narrow, and its spin splittings have had only one test against measurement (Sakano et al., arXiv:1205.3005)."}, "notes": ["The bands, and so the gap, were made self-consistent with spin–orbit coupling, with no atom moved.", "The crystal has an inversion, which with time reversal keeps every level twofold, so no band's spins are split.", "Coordinates of k are in the reciprocal axes of the conventional cell."], "caution": "The crystal's structure or ground state is in some doubt; see the notes after the results.", "structure": {"cell": {"a": 7.193, "b": 8.71, "c": 13.949, "alpha": 88.36, "beta": 82.71, "gamma": 88.67}, "sites": [["Bi", "2i", 0.0561, 0.017, 0.1669], ["Bi", "2i", 0.0872, 0.488, 0.7462], ["Bi", "2i", 0.4201, 0.7386, 0.9754], ["Te", "2i", 0.3128, 0.8742, 0.4598], ["Te", "2i", 0.4119, 0.1688, 0.4266], ["Cl", "2i", 0.0333, 0.1069, 0.3461], ["Cl", "2i", 0.0835, 0.6777, 0.0575], ["Cl", "2i", 0.1749, 0.5369, 0.3515], ["Cl", "2i", 0.1884, 0.2023, 0.7254], ["Cl", "2i", 0.2202, 0.2931, 0.1476], ["Cl", "2i", 0.2598, 0.0399, 0.9745], ["Cl", "2i", 0.2859, 0.7828, 0.8029], ["Cl", "2i", 0.3204, 0.5333, 0.5952], ["Cl", "2i", 0.3627, 0.882, 0.1943], ["Cl", "2i", 0.4085, 0.455, 0.8975]], "relaxed_in": "r²SCAN+rVV10", "starting_structure": "a calculated one from the Materials Project"}, "values": {"r²SCAN_gap_without_the_coupling_eV": 1.37, "r²SCAN_gap_with_the_coupling_eV": 1.4, "valence_top_at": "zone-boundary point k = (0, 0, 0.5)", "conduction_bottom_at": "Γ", "valence_spin_splitting_meV": 0, "valence_spin_splitting_coefficient_α_eV_Å": 0, "conduction_spin_splitting_meV": 0, "conduction_spin_splitting_coefficient_α_eV_Å": 0}, "ground_state": {"method": "r²SCAN+rVV10", "program": "dft", "energy_above_hull_meV_per_atom": 13, "magnetic_order": "none"}, "notes_on_the_results": {"notes": ["Without the coupling, neither edge is a threefold level that lies clear of the other bands, so no split-off energy is given.", "The remaining notes are on the crystal's structure and ground state.", "Learned potentials relaxed some other structures of this formula and put them higher, and DFT didn't calculate them, so one may still be lower.", "Spin–orbit coupling narrows the gap in r²SCAN+rVV10 little, if at all. In our tests on such compounds of Pb, Bi or Po, that gap was typically 20 to 30% narrower than HSE06's, which may itself be too wide."]}, "run_times": {"this_property": ["r²SCAN single point, 2 runs (30 atoms): 9 s (12 k-points) and 25 s (48 k-points) on 16 vCPUs (AMD EPYC).", "r²SCAN single point with band energies, 2 runs (30 atoms, 12 k-points): 43 s (bands at 82 k-points) and 44 s (bands at 64 k-points) on 16 vCPUs (AMD EPYC).", "r²SCAN+SOC single point with band energies (30 atoms, 12 k-points, with a search for the band edges over many further k-points): 40 s on 16 vCPUs (AMD EPYC).", "Together these used 43 vCPU-minutes."]}}